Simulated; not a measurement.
{"property": "migration barrier of a dopant or an impurity", "host": "Y3Al5O12", "host_structure": "garnet", "guest": "Na", "defect": "interstitial Na", "charge": 1, "unpaired_electrons": 0, "choice_of_charge": "Only this charge was tried. It needn't be the stable one at a given Fermi level.", "definition": "The highest point of the lowest path that was found on which the guest can travel without end in at least one direction, counted from the defect's lowest form (a form is a relaxed local minimum), at a fixed charge and spin. As for diffusion in equilibrium, the path needn't pass through that form, though a guest that starts there has to get out of it first. The guest may take a host atom's site while that atom stays beside it (within 3.3 Å for the lowest form, unless the path has a lower one, and about 4.7 Å on the way, or 0.3 Å more in the larger cell). It leaves out the energy to form the defect, and any trapping at others.", "method": "Plane-wave PAW DFT in our DFT code, on the host's r²SCAN lattice, with the supercell fixed and all atoms free. Forms were relaxed from many starts and joined by climbing-image elastic bands, in r²SCAN at 420 eV, in 80 sites with one mean-value k-point. The search then went on from its low forms and hops in 320 sites with the Γ point. In all it took 99 relaxations and 48 bands in r²SCAN. r²SCAN's barrier is from single points on the deciding structures, at 520 eV with one mean-value k-point. HSE06's adds to each of those the change from r²SCAN to HSE06 in the 80-site cell, where both relaxed the forms and the bands. HSE06 had no search of its own. The barrier has no spin polarisation. Single points at 420 eV, with the searches' k-points, then tested the lowest form and the highest saddle against r²SCAN's triplet and, if that lay under 2.5 eV above, against a start with opposite spins. Warnings about magnetism can come from those. A charged cell has a uniform background, and no correction, which would nearly cancel in a barrier. There is no zero-point, thermal, spin–orbit or added dispersion term.", "known_errors": "Against measured barriers of interstitials, r²SCAN missed 13 in covalent semiconductors, mostly silicon, by 0.11 eV on average (at worst 0.75 too low); 5 of H, Li and He in TiO₂, SnO₂ and In₂O₃ by 0.42 eV on average (at worst 1.15 too low); and 10 loosely measured ones, most in nitrides, by 0.43 eV on average (at worst 1.15 too low). HSE06 did about as well. None was of a halogen or in HfO₂, ZrO₂ or Al₂O₃, and a measured barrier can include trapping or be along a harder direction. The search can miss a lower form or path. A second one, with other random starts and twice the effort, moved 3 of 97 barriers by over 0.1 eV. VASP, on the same structures, came within 0.02 eV of 18 r²SCAN barriers of closed-shell defects in hosts with a gap, on average, and 0.11 at worst.", "migration_barrier_eV": {"r2SCAN": 0.43, "HSE06": 0.45}, "r2SCAN_barrier_is_for_travel": "along [1 -1 1]", "directions": {"about": "These are r²SCAN's as relaxed, and those by extent count from form A. Directions and planes are in the conventional cell, and stand for their equivalents, which together may span more dimensions than one path does. All but the lowest had a lighter search, and so are upper bounds.", "r2SCAN_barriers_by_extent_of_travel_eV": {"along [1 -1 1]": 0.43, "in all three dimensions": 0.72}}, "path": {"about": "Structures and energies here are r²SCAN's as relaxed, before the final single points, and energies count from form A. A letter stands for all of a form's copies by symmetry, and a hop may be taken either way. Up to five of the lowest forms are listed, with those on the path. Other atoms than those named may lie well off their sites.", "forms": {"A": {"r2SCAN_energy_eV": 0.0, "is": "Na between the sites. Nearest to the guest are 4 O at 1.99 to 2.17 Å, 1 O at 2.40 Å and 1 Al at 2.43 Å."}, "B": {"r2SCAN_energy_eV": 0.04, "is": "Na between the sites. Nearest to the guest are 6 O at 2.05 to 2.21 Å and 2 Al at 2.18 Å."}, "C": {"r2SCAN_energy_eV": 0.27, "is": "Na between the sites. Nearest to the guest are 2 O at 1.97 Å, 2 O at 2.38 Å and 1 Y at 2.46 Å."}, "D": {"r2SCAN_energy_eV": 0.46, "is": "Na between the sites. Nearest to the guest are 6 O at 2.01 to 2.43 Å and 2 Al at 2.37 to 2.48 Å."}, "E": {"r2SCAN_energy_eV": 0.59, "is": "Na between the sites. Nearest to the guest are 6 O at 2.11 Å and 3 Y at 2.42 Å."}}, "hops": [{"hop": 1, "between": ["B", "C"], "largest_moves": "Na by 2.2 Å", "r2SCAN_energies_along_it_eV": [0.04, 0.3, 0.43, 0.4, 0.31, 0.27], "is_the_highest": true}], "a_sequence_of_hops_that_repeats": [1, 1], "at_the_highest_saddle": "Nearest to the guest are 4 O at 1.99 to 2.14 Å, 1 Al at 2.35 Å, 1 O at 2.36 Å and 1 Y at 2.47 Å.", "r2SCAN_top_of_the_lowest_path_found_that_passes_through_A_as_relaxed_eV": 0.52}, "r2SCAN_as_relaxed_by_sites_in_the_supercell_eV": {"80": 0.42, "320": 0.43, "80, for the larger cell's form and saddle": 0.42}, "structures": {"about": "The cells are the host's r²SCAN ones. The atoms are those within 4.5 Å of the guest, in Å from it, as r²SCAN relaxed them. The saddle needn't lie beside the lowest form.", "space_group": "Ia-3d (230)", "conventional_cell_ang": [[12.009, 0.0, 0.0], [0.0, 12.009, 0.0], [0.0, 0.0, 12.009]], "supercell_ang": [[12.009, 12.009, 0.0], [12.009, -12.009, 0.0], [-12.009, 0.0, -12.009]], "lowest_form": ["Na 0.00 0.00 0.00", "O -0.19 1.97 -0.17", "O 1.91 -0.71 0.63", "O -2.00 -0.52 -0.62", "O -0.29 -0.69 2.04", "O 0.19 0.17 -2.38", "Al -0.94 -1.13 -1.94", "Al 1.34 0.05 2.13", "O 0.23 -2.23 -1.20", "Al 0.56 2.09 -1.86", "Y 0.62 -2.63 1.21", "Al -2.51 -1.07 1.17", "Y 2.12 -1.04 -1.88", "O 2.35 1.36 -1.44", "Y -2.40 2.08 -0.34", "O 1.31 1.72 2.47", "O -2.92 0.73 1.52", "O -1.78 -2.79 0.84", "Y 0.58 3.44 1.17", "O -1.23 2.67 -2.32", "Al 3.67 -1.09 1.10", "O -1.84 3.23 1.60", "Al -2.37 1.96 2.68", "Al 3.57 1.96 -0.31", "O -2.09 -1.68 -3.10", "O 1.01 3.84 -1.30", "O 2.94 -0.44 2.96", "O -1.16 1.39 3.84", "O 4.18 0.76 0.87", "O -2.76 -1.62 2.96", "O 4.00 -1.65 -0.64", "O 3.03 -2.85 1.55", "O -3.62 1.36 -2.19", "Y -3.92 -1.01 -1.84", "O 1.01 -2.33 3.67", "Y -0.92 -1.07 4.23", "Al 0.60 -4.04 -1.83", "O 3.01 3.22 0.79", "O 1.20 2.34 -3.63", "O -4.22 -1.40 0.57"], "highest_saddle": ["Na 0.00 0.00 0.00", "O -1.72 0.78 0.62", "O -0.87 -1.03 -1.57", "O 1.94 -0.72 -0.12", "O 0.84 1.36 -1.43", "Al -2.24 -0.48 -0.52", "O 0.58 -0.67 2.18", "Y 1.65 1.21 1.38", "Al 1.29 -1.89 1.08", "Al 1.36 -0.34 -2.12", "O 0.00 -2.94 0.45", "O -2.55 -1.67 0.71", "Y -1.90 -0.36 2.53", "O 0.03 2.84 1.60", "Al -0.32 2.59 -1.98", "Al -1.90 2.59 1.01", "O -1.46 3.18 -0.76", "O -3.20 0.28 -1.72", "O 1.55 -2.12 -2.53", "O 0.60 -0.03 -3.77", "O 3.06 0.25 -2.36", "Y -0.34 -3.35 -1.96", "O 2.47 3.03 0.43", "Y -1.87 -0.39 -3.49", "Al -1.84 -3.39 1.05", "O -1.46 1.99 -3.19", "O -2.20 2.04 2.83", "O 3.77 0.86 1.44", "O 1.61 1.42 3.55", "O -1.46 -2.76 2.82", "O 2.44 -3.04 1.68", "Al 1.17 -0.40 4.08", "Y 2.70 2.65 -1.97", "Y 4.27 -0.38 -0.48", "Al 1.16 4.10 1.02", "O -3.72 2.33 0.40", "O -0.61 0.22 4.38"]}, "warnings_in_any_run_including_those_set_aside": {"cutoff_below_recommended": "The cutoff of 420 eV is below the recommended 500 eV.", "changed_orbitals": "An atom's p, d or f electrons moved to other orbitals or atoms between two SCF runs.", "neb_end_point": "The first end point is at least 0.342 eV higher than another geometry on the same side of the energy maximum, so the barrier from this end point is underestimated.", "lost_moment": "An atom or the cell lost its initial magnetic moment."}, "run_times": ["a first look at one charge, with several r²SCAN relaxations side by side, in our DFT code (81 atoms): 114 s on 16 vCPUs (AMD EPYC).", "a stretch of the search, which is many r²SCAN relaxations and elastic bands, in our DFT code, 2 runs (81 to 321 atoms): 1,633 to 2,319 s each on 16 vCPUs (AMD EPYC).", "r²SCAN single point, in our DFT code, 2 runs (81 atoms): 17 s each on 16 vCPUs (AMD EPYC).", "r²SCAN single point, at the higher cutoff and on the finer mesh, in our DFT code, 3 runs (321 atoms): 75 to 91 s each on 16 vCPUs (AMD EPYC).", "relaxations in r²SCAN and then in HSE06, in our DFT code, 2 runs (81 atoms): 47 to 50 s each on 16 vCPUs (AMD EPYC).", "elastic bands in r²SCAN and then in HSE06, with their ends' relaxations, in our DFT code (81 atoms): 285 s on 16 vCPUs (AMD EPYC).", "HSE06 single point, in our DFT code (81 atoms): 37 s on 16 vCPUs (AMD EPYC).", "r²SCAN single points that test a closed shell against spin-polarised states, in our DFT code, 3 runs (81 to 321 atoms): 40 to 230 s each on 16 vCPUs (AMD EPYC)."]}